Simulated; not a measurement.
{"formula": "CaB3O5(OH)", "space_group": "Pna2_1", "property": "Bader charges", "method": {"name": "r²SCAN, with Bader's analysis of the density", "program": "our DFT code", "known_error": "In our tests on over 100 crystals, our DFT code's and VASP's mean charges of an element differed by 0.01 e in the median, and by about 0.3 e at most, in perchlorates, where our DFT code's match a calculation with all the electrons."}, "notes": ["Sites are numbered by element in the order of the structure's list, and are given only where an element's atoms differ by 0.05 e or more.", "A Bader charge is not an oxidation state: in a salt it's usually smaller, and in an alloy it also counts how the atoms share the space.", "Our own script averages the atoms' charges, and gives any maximum of the density on a bond between two like atoms of a non-metal or metalloid to those atoms.", "The remaining notes are on the crystal's structure and ground state.", "The gap in r²SCAN is typically 20 to 30% too narrow, by our tests."], "structure": {"cell": {"a": 13.479, "b": 6.949, "c": 4.387}, "sites": [["Ca", "4a", 0.0949, 0.205, 0], ["H", "4a", 0.0462, 0.483, 0.4731], ["B", "4a", 0.0716, 0.7128, 0.0333], ["B", "4a", 0.1439, 0.8444, 0.5529], ["B", "4a", 0.2309, 0.5946, 0.8373], ["O", "4a", 0.0319, 0.3463, 0.4561], ["O", "4a", 0.0699, 0.7551, 0.3569], ["O", "4a", 0.0966, 0.8801, 0.848], ["O", "4a", 0.1429, 0.5497, 0.9753], ["O", "4a", 0.1774, 0.0278, 0.4202], ["O", "4a", 0.2325, 0.7216, 0.5982]], "relaxed_in": "r²SCAN", "starting_structure": "a calculated one from the Materials Project"}, "values": {"mean_charges_e": {"Ca": 1.67, "H": 0.61, "B": 2.44, "O": -1.6}, "charges_of_unlike_sites_e": {"O1": -1.43, "O2": -1.62, "O3": -1.63, "O4": -1.63, "O5": -1.64, "O6": -1.63}, "mean_basin_volumes_Å3": {"Ca": 12.1, "H": 1.8, "B": 1.3, "O": 14.1}}, "ground_state": {"method": "r²SCAN", "program": "our DFT code", "energy_above_hull_meV_per_atom": 0, "magnetic_order": "none"}, "run_times": {"this_property": ["Our DFT code, r²SCAN single point with Bader charges (44 atoms, 96 k-points): 34 s on 16 vCPUs (AMD EPYC)."]}}